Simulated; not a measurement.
{"formula": "RhP", "space_group": "Pnma", "property": "optical response and colour of a metal", "method": {"name": "r²SCAN", "program": "dft", "known_error": "In our tests on 21 metals, its reflectance near 633 nm missed the measured one by 4 percentage points in the median, but by 19 to 28 in copper, TiN and AuAl₂, and in an earlier test by 38 in VN."}, "notes": ["The spectrum is that of independent particles, without local fields or spin–orbit coupling. The free electrons' damping isn't calculated, but taken as 0.1 eV. The transitions between bands are smeared by 0.1 eV, and their lifetimes, which would smooth peaks and dips, are left out.", "A reflectance is a flat surface's at normal incidence, and the colour is that of its mirror reflection in daylight. They and ε are means over polarisations. The film is free-standing and has that mean ε, and the sunlight is AM1.5G. The sphere is far smaller than the wavelength, and a value for a range is a mean over photon energy.", "The lowest plasmon is taken as the first energy at which ε₁ rises through zero with an ε₂ under 2, or under 5 if that zero is sharp. The strongest peak of energy loss can lie far higher. Over 8 eV ε₁ often grazes zero, so the plasmon can be many eV wide, and another zero could have counted. Its energy hasn't been tested against measurement."], "structure": {"cell": {"a": 5.493, "b": 3.467, "c": 5.851}, "sites": [["Rh", "4c", 0.0074, 0.25, 0.1981], ["P", "4c", 0.306, 0.25, 0.9167]], "relaxed_in": "r²SCAN", "starting_structure": "a calculated one from the Open Quantum Materials Database"}, "values": {"unscreened_plasma_energy_of_free_electrons_eV": 3.38, "least_unscreened_plasma_energy_over_polarisations_eV": 2.72, "polarisation_of_plasmon_and_onset": "along c", "lowest_plasmon_eV": 21.89, "interband_onset_eV": null, "reflectance_percent": {"450 nm": 49, "550 nm": 45, "633 nm": 42, "650 nm": 41}, "permittivity_at_633_nm": {"ε1": 12, "ε2": 13}, "interband_ε2": {"0.5 eV": 44, "0.75 eV": 29, "1 eV": 16, "1.25 eV": 13, "1.5 eV": 11, "2 eV": 12, "3 eV": 17, "5 eV": 12}, "colour_CIELAB": {"L*": 73, "a*": -2, "b*": -4, "C*": 5}, "sunlight_absorbed_by_an_opaque_piece_percent": 53, "daylight_through_a_10_nm_film_percent": 26, "width_of_hyperbolic_range_eV": 0.0, "absorption_of_a_small_sphere_in_water_um2_per_um3": {"400 to 700 nm": 9.3, "700 to 1350 nm": 6.4}, "mean_interband_ε2_from_800_to_2500_nm": 21}, "ground_state": {"method": "r²SCAN", "program": "dft", "energy_above_hull_meV_per_atom": 104, "magnetic_order": "none"}, "notes_on_the_results": {"notes": ["The free electrons' plasma energy is 3.38 eV (2.7 along a, 3.3 along b and 4.0 along c). The plasmon is given for light polarised along c, where the crystal conducts best. That polarisation's ε₁ first rises through zero at 0.88 eV, but with an ε₂ of 15 that is too damped to count as a plasmon. The lowest zero that is sharp, or has little loss, is the plasmon at 21.89 eV.", "Up to 8 eV, the mean ε₂ of the transitions between bands has local peaks of 21 at 2.6 eV and 15 at 5.8 eV. For light polarised along c, the ε₂ of the transitions between bands is already over 1 at 0.3 eV, the lowest energy that is looked at, so no onset is given. A clear window, in which it stays under 1 just above the plasmon, is looked for only where the plasmon lies under 5 eV.", "At 633 nm, depending on the polarisation, it reflects 39% along a, 43% along b and 43% along c, a contrast of 4 points.", "Between 0.5 and 5 eV, a small sphere of it in water absorbs with its most prominent peak at 1.31 eV, where its cross-section for each volume is 7.5 μm² per μm³ and ε is 0.81 + 14i for the polarisation that absorbs most. By 5 eV that cross-section has risen further, to 33. The sphere's plasmon needs ε₁ near −3.5 and a small ε₂.", "From 0.88 eV to 1.27 eV, ε₁ is negative for one polarisation and positive for another, and that is the widest of several such stretches. But to count as hyperbolic it has to be larger in size than ε₂ in both, and no such range is 0.05 eV wide. Within that stretch it comes nearest at 1.05 eV, where ε is 0.55 + 14i along a, −7.5 + 19i along b and 5.9 + 16i along c."]}, "run_times": {"this_property": ["r²SCAN single point with independent-particle optics (8 atoms, 540 k-points, 270-point k-mesh for the optics, 100 bands, k·p interpolation between the k-points): 49 s on 4 vCPUs (Intel Xeon)."]}}